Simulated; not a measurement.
{"material": "amorphous Lu₀.₇Sn₀.₃O₁.₆₅ on GaN", "family": "amorphous insulators on GaN and silicon carbide", "design": {"channel": "GaN", "host": "Lu", "guest": "Sn", "share": 0.3, "nitrogen": 0}, "what": "band alignment of amorphous Lu₀.₇Sn₀.₃O₁.₆₅ on GaN(0001)", "method": "The line-up is the mean of 10 stacks in r²SCAN, and the insulator's edges are the median of 6 vibrating cells in dielectric-dependent PBE0. All were quenched with the learned potential PET-MAD. The channel's edges are HSE06's, with spin–orbit coupling. The code is our DFT code, but for the channel's lattice and spin–orbit shift and the permittivity, which are VASP's. The interfaces are abrupt, with no interlayer. A stack has a gap if r²SCAN gives it over 0.3 eV at its one k-point. The others are averaged in, and the barriers are unsound if they are the majority. The optical permittivity is from r²SCAN in VASP.", "check_against_measurements": {"summary": "Barriers for holes were compared with 18 photoemission values from three groups, mostly of simple oxides on GaN. A change of insulator within one group's values was 0.63 eV off, against 1.03 eV for predicting no change, but among the metal oxides alone it was hardly better than predicting no change. Barriers for electrons failed the same check (1.6 eV off, no better than no change), and oxynitrides, the interface's own dipole and the other properties are unchecked.", "properties": {"barrier for holes": {"bar": "missed, with an error in a change of 0.63 eV, where 0.5 was allowed and predicting no change gives 1.03", "least_change_taken_as_resolved": "0.65 eV"}}, "failed": {"barrier for electrons": "an error in a change of 1.63 eV, against a bar of 0.50 and 1.60 for predicting no change"}}, "known_limit": "Against 12 measured cases on GaN and SiC, ten of this method's conduction edges were within about 0.8 eV, as often high as low. MgO's was about 3 eV too low, and that of an oxide of Al and Ti 1.5 eV too high. So a change in the barrier for electrons between insulators was no better than predicting none.", "caveats": ["By our own rule, a cell is partly crystallised if its cations' strongest Bragg peak is over half a perfect crystal's. Glassy ones have 0.15 to 0.4 of it, and some lie between.", "The hybrid's gaps of these glasses can miss those of real films by about 2 eV either way. Silica's is 9.9 eV against a measured 8.9 (Afanas'ev and Stesmans, 2000), and MgO's barriers on GaN are 2.3 eV for holes and 0.1 for electrons, against a measured 1.2 and 2.8 (Supardan and colleagues, 2019)."], "percent_of_stacks_with_a_gap": 100.0, "channel_gap_ev": 3.154, "values": {"electron_barrier_ev": 0.25, "hole_barrier_ev": 1.14, "insulator_gap_ev": 4.544, "density_g_cm3": 8.454, "optical_permittivity": 3.788}, "standard_errors_of_sampling": {"electron_barrier_ev": 0.124, "hole_barrier_ev": 0.096, "insulator_gap_ev": 0.104, "density_g_cm3": 0.054, "optical_permittivity": 0.023}, "partly_crystallised_but_counted_with_the_rest": {"stacks": "2 of 10", "cells_of_the_glass": "1 of 6"}, "definitions": "The barrier for holes is the channel's valence edge less the insulator's, and that for electrons is the insulator's conduction edge less the channel's. By our own rule, the glass's valence edge passes over one filled level for every 20 anions, which in oxides usually puts it 0.2 to 0.7 eV under the highest, and with nitrogen can put it further. Its conduction edge passes over up to as many empty levels that are spread over fewer than ten atoms.", "run_times": ["r²SCAN and HSE06 on the channel's crystal in our DFT code (4 atoms): 11 s on 16 vCPUs (Intel Xeon).", "melt, quench and vibrations of the glass with PET-MAD, 6 runs (106 atoms): 995 to 1,423 s each on 4 vCPUs (Intel Xeon).", "r²SCAN relaxation of the glass in our DFT code, 6 runs (106 atoms): 436 to 1,672 s each on 16 vCPUs (AMD EPYC, Intel Xeon).", "levels of the glass in our DFT code, once with HSE06 and twice with dielectric-dependent PBE0, 6 runs (106 atoms): 531 to 968 s each on 16 vCPUs (AMD EPYC, Intel Xeon).", "melt and quench of the insulator on the channel with PET-MAD, 10 runs (283 atoms): 881 to 1,497 s each on 16 vCPUs (AMD EPYC).", "r²SCAN relaxation of the stack in our DFT code, 10 runs (373 atoms): 369 to 1,228 s each on 16 vCPUs (AMD EPYC, Intel Xeon)."]}